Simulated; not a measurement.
{"formula": "Cs3Al2Sb3", "space_group": "P2_1/m", "property": "point defect", "of": {"defect": "Ba on Cs's site", "site": ["Cs", "2e", 0.9632, 0.25, 0.5973]}, "method": {"name": "r²SCAN+rVV10 supercell at one k-point, searched from several starting structures in PBEsol, corrected for its size, and set against HSE06's band edges", "program": "VASP 6.6.1, with our DFT code for the band edges and the permittivity, and pydefect 0.10.1 for the correction"}, "notes": ["Charges from +1 to −1 were calculated, in a supercell of 48 atoms whose images lie 10.7 Å apart. There, at one mean-value k-point, away from Γ, VASP relaxed 14 defect structures with PBEsol, and then, with r²SCAN+rVV10, the best at each charge that the defect held. A relaxation stops, often at its first step in the second functional, once it is predicted to gain under 4 meV more in the first or 8 meV in the second, and that gain is counted. One that runs out of steps may have up to 50 meV left. The size correction (after Kumagai and Oba) uses a static permittivity of 9.7 to 15.3 by axis. Of three sites it is on the one that is lowest at a charge of +1, by 0.19 and 0.20 eV in PBEsol. Its other charges were started only there, and on another site its levels may differ.", "Only the nearest neighbours are listed, so longer bonds may be left out.", "The remaining notes are on the crystal's structure and ground state.", "Without spin–orbit coupling, a narrow gap in r²SCAN+rVV10 of a compound of Sb, Te, Hg or Tl can be too wide as well as too narrow."], "caution": "Some of these results are doubtful; see the notes after them.", "structure": {"cell": {"a": 8.562, "b": 6.374, "c": 11.609, "beta": 109.52}, "sites": [["Cs", "2e", 0.0352, 0.25, 0.1455], ["Cs", "2e", 0.3499, 0.25, 0.9416], ["Cs", "2e", 0.9632, 0.25, 0.5973], ["Al", "4f", 0.4886, 0.4992, 0.3476], ["Sb", "2e", 0.3171, 0.25, 0.4629], ["Sb", "2e", 0.6812, 0.25, 0.2682], ["Sb", "2e", 0.718, 0.25, 0.8219]], "relaxed_in": "r²SCAN+rVV10", "starting_structure": "a guess, made by putting other elements into another crystal's structure, and relaxing or resizing it with learned potentials"}, "values": {"host_band_gap_eV": 1.26, "stable_charges": [1, 0], "further_charges_may_be_stable": true, "transition_levels": [{"charges": "+1/0", "above_valence_band_eV": 1.21, "below_conduction_band_eV": 0.05, "kind": "shallow donor"}], "formation_energy_with_fermi_level_at_valence_band_top_eV": {"+1": -0.19, "0": 1.02, "-1": 2.56}, "formation_energy_with_fermi_level_in_mid_gap_eV": 0.44, "growth_for_these_energies": {"favours_the_defect": "most", "chemical_potentials_from_elements_at_0_K_eV": {"Ba": -1.7, "Cs": -0.59}, "in_equilibrium_with": ["elemental Al", "solid Ba₃AlSb₃ from the Materials Project"]}}, "ground_state": {"method": "r²SCAN+rVV10", "program": "our DFT code", "energy_above_hull_meV_per_atom": 0, "magnetic_order": "none"}, "notes_on_the_results": {"notes": ["Aligned by the mean electrostatic potential, HSE06's valence-band top lies 0.21 eV below r²SCAN+rVV10's, and its conduction-band bottom 0.07 eV above r²SCAN+rVV10's, whose gap is 0.98 eV with the supercell's settings. These values leave out spin–orbit coupling, which narrows the ground state's gap by 0.02 eV. Unless it is said below, a deep level stays put while those edges move, so its depth changes by that edge's shift.", "The level (+1/0) is shallow: no deeper state of its electron was found by a search that began in PBEsol, and a hydrogen-like model with a calculated band mass of 0.53 free-electron masses binds it by roughly 0.049 eV. No negative state was found to be stable in the gap (though the crossing (+1/−1) lies only 0.12 eV inside the conduction band).", "At a charge of +1, it has 6 Sb at 3.39 to 4.50 Å, 4 Al at 4.04 to 4.18 Å and 3 Cs at 4.16 to 4.55 Å, where Cs had 7 Sb at 3.78 to 4.32 Å, 5 Cs at 4.08 to 4.36 Å and 4 Al at 4.42 Å (of which 2 Cs are now 4.57 to 4.60 Å away and 1 Sb is now 4.60 Å away), and lies 0.4 Å off the site.", "At a charge of −1 it or the atoms near it can rearrange, but the best such structure that was found misses being stable by 0.29 eV where it comes nearest: it has 5 Sb at 3.43 to 3.93 Å, 4 Al at 3.60 to 3.75 Å and 1 Cs at 4.46 Å, where Cs had 7 Sb at 3.78 to 4.32 Å, 5 Cs at 4.08 to 4.36 Å and 4 Al at 4.42 Å (of which 4 Cs are now 4.38 to 5.05 Å away and 3 Sb are now 4.66 to 5.12 Å away), and lies 1.1 Å off the site.", "At a charge of −1 the extra electrons spread widely from each of the search's usual starting structures that settled in PBEsol, whose conduction band lies too low. So four distorted starting structures were relaxed again at a k-point where that band lies 0.07 eV higher. None gave a settled structure with those electrons localised in the gap. A DX centre isn't ruled out.", "With the Fermi level less than 0.19 eV above the valence-band top its energy is below zero, so it would form until it had pushed the Fermi level back."], "on_the_method": {"known_error": "Twenty donors' levels were 0.15 eV from measured ones on average, but the seven deeper than 0.1 eV were 0.4 off and the worst 1.4; formation energies were 0.5 eV off for Schottky and Frenkel pairs, nearly all in halides, and a like calculation of neutral oxygen vacancies was 0.8 eV off."}}, "run_times": {"this_property": ["Our DFT code, r²SCAN single point (16 atoms, 18 k-points): 5 s on 4 vCPUs (AMD EPYC).", "Our DFT code, r²SCAN single point (16 atoms, 72 k-points): 6 s on 16 vCPUs (AMD EPYC).", "Our DFT code, r²SCAN single point with band energies, 2 runs (16 atoms, 18 k-points): 6 s (bands at 27 k-points) and 8 s (bands at 56 k-points) on 16 vCPUs (AMD EPYC).", "Our DFT code, r²SCAN single point with band energies (16 atoms, 36 k-points, bands at 4 k-points): 10 s on 4 vCPUs (AMD EPYC).", "Our DFT code, HSE06 single point with band energies (16 atoms, 24 k-points, bands at 4 k-points): 1.8 min on 32 vCPUs (AMD EPYC).", "Our DFT code, r²SCAN DFPT Γ-point phonons, permittivity and Born charges with their ground state (16 atoms, 36 k-points, further k-points of its own for the field's response): 71 s on 16 vCPUs (AMD EPYC).", "pydefect, finite-size charge corrections, 13 runs: 2 to 3 s each on 4 vCPUs (AMD EPYC), summing to 27 s.", "Its runs, timed or not, include those on the perfect crystal, and any on an element, but not those behind its hull of competing phases."]}}